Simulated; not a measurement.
{"formula": "C17H10BrNO4", "space_group": "P2_1", "property": "spin–orbit splittings at the band edges", "method": {"name": "r²SCAN with spin–orbit coupling", "program": "dft", "known_error": "In our tests on 11 semiconductors with no atom heavier than tellurium, r²SCAN's split-off energies were typically 5% under the measured ones (in Carrier and Wei, arXiv:cond-mat/0403409), while its gaps are usually too narrow, and its spin splittings have had only one test against measurement (Sakano et al., arXiv:1205.3005)."}, "notes": ["The bands, and so the gap, were made self-consistent with spin–orbit coupling, with no atom moved.", "Coordinates of k are in the reciprocal axes of the conventional cell.", "The remaining notes are on the crystal's structure and ground state.", "In a crystal of molecules, the gap in r²SCAN+rVV10 was typically 35 to 45% narrower than by G₀W₀ in our tests."], "values": {"r²SCAN_gap_without_the_coupling_eV": 2.6, "r²SCAN_gap_with_the_coupling_eV": 2.59, "valence_top_at": "near k = (0.08, 0, −0.08)", "conduction_bottom_at": "near k = (0.5, 0.42, 0)", "valence_spin_splitting_meV": 4, "valence_spin_splitting_coefficient_α_eV_Å": "under 0.05", "conduction_spin_splitting_meV": 1}, "structure": {"cell": {"a": 9.054, "b": 5.403, "c": 14.563, "beta": 93.31}, "sites": [["C", "2a", 0.0142, 0, 0.3313], ["C", "2a", 0.0502, 0.4406, 0.428], ["C", "2a", 0.0846, 0.8864, 0.618], ["C", "2a", 0.1036, 0.6669, 0.6676], ["C", "2a", 0.1358, 0.0306, 0.0156], ["C", "2a", 0.1491, 0.0507, 0.3776], ["C", "2a", 0.1473, 0.9506, 0.1065], ["C", "2a", 0.1656, 0.2729, 0.4245], ["C", "2a", 0.2081, 0.9323, 0.8511], ["C", "2a", 0.2026, 0.8878, 0.9506], ["C", "2a", 0.2233, 0.7328, 0.1314], ["C", "2a", 0.2432, 0.5984, 0.7193], ["C", "2a", 0.2795, 0.671, 0.9754], ["C", "2a", 0.2921, 0.7205, 0.8135], ["C", "2a", 0.2908, 0.5909, 0.066], ["C", "2a", 0.3423, 0.5593, 0.8936], ["C", "2a", 0.3762, 0.7517, 0.7279], ["H", "2a", -0.0008, 0.8279, 0.2938], ["H", "2a", 0.0645, 0.6107, 0.4665], ["H", "2a", 0.0774, 0.1989, 0.9956], ["H", "2a", 0.0984, 0.0592, 0.1594], ["H", "2a", 0.1745, 1.0178, 0.6143], ["H", "2a", 0.2397, 0.9202, 0.3763], ["H", "2a", 0.2321, 0.676, 0.2028], ["H", "2a", 0.2655, 0.4012, 0.7237], ["H", "2a", 0.3519, 0.4248, 0.0855], ["H", "2a", 0.384, 0.9384, 0.7012], ["O", "2a", 0.1535, 0.1044, 0.8074], ["O", "2a", 0.3718, 0.2478, 0.2412], ["O", "2a", 0.419, 0.3758, 0.8906], ["O", "2a", 0.4704, 0.9159, 0.3016], ["N", "2a", 0.4771, 0.1259, 0.2717], ["Br", "2a", 0.3499, 0.3505, 0.4873]], "relaxed_in": "r²SCAN+rVV10", "starting_structure": "a measured one from the Crystallography Open Database"}, "ground_state": {"method": "r²SCAN+rVV10", "program": "dft", "energy_above_hull_meV_per_atom": 397, "magnetic_order": "none"}, "notes_on_the_results": {"notes": ["Without the coupling, neither edge is a threefold level that lies clear of the other bands, so no split-off energy is given.", "Spins at the valence edge: the band's two branches lie 4.4 meV apart. The edge lies 0.066 Å⁻¹ from Γ, where time reversal makes them meet, and 1.4 meV higher than the band there. Near Γ they have no splitting that is linear in k, or one with a coefficient under 0.05 eV Å. The fit gives about 0.036, which is too small to be resolved here.", "Spins at the conduction edge: the band's two branches lie within 1 meV of each other. The edge lies 0.097 Å⁻¹ from the zone-boundary point k = (0.5, 0.5, 0), where time reversal makes them meet, and 7.4 meV lower than the band there. That is more than the splitting, so the edge has been moved by something else, and no linear coefficient describes it.", "The remaining notes are on the crystal's structure and ground state.", "Its volume ends 5% smaller than in the measured structure from which it began. The calculation leaves out thermal and zero-point expansion."]}, "run_times": {"this_property": ["r²SCAN single point, 2 runs (66 atoms): 20 s (16 k-points) and 51 s (60 k-points) on 16 vCPUs (Intel Xeon).", "r²SCAN single point with band energies, 3 runs (66 atoms, 16 k-points): from 32 s (bands at 15 k-points) to 75 s (bands at 32 k-points) on 16 vCPUs (Intel Xeon), summing to 2.5 min.", "r²SCAN+SOC single point with band energies (66 atoms, 16 k-points, with a search for the band edges over many further k-points): 8.0 min on 16 vCPUs (Intel Xeon).", "Together these used 3.1 vCPU-hours."]}}